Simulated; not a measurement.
{"formula": "HfS2", "space_group": "R-3m", "property": "electric field gradients and quadrupole couplings", "method": {"name": "r²SCAN+rVV10", "program": "dft", "known_error": "In our tests on 74 crystals, 83 quadrupole couplings of various elements lay typically 10% from the measured ones, and within 25% four times in five, though small ones can be far off."}, "notes": ["The gradients are for atoms at rest. Vzz is the tensor's principal value of largest size. A coupling is the size of eQVzz/h, for the isotope's tabulated quadrupole moment Q (Stone, IAEA, INDC(NDS)-0833, 2021). A site's number counts its element's sites in the structure's order.", "Spin–orbit coupling is left out, which can move the gradients at and beside Hf. In our tests it moved some heavy elements' by next to nothing, and Bi's in Bi₂Se₃ by over half.", "The remaining notes are on the crystal's structure and ground state.", "The gap in r²SCAN+rVV10 is typically 20 to 30% too narrow, by our tests."], "values": {"sites": {"Hf": {"Vzz_1e21_V_per_m2": -1.32, "asymmetry": 0.0, "isotope": "177Hf", "quadrupole_coupling_size_MHz": 107, "highest_NQR_line_MHz": 23.0}, "S1": {"Vzz_1e21_V_per_m2": -0.52, "asymmetry": 0.0, "Vzz_axis": "along c", "isotope": "33S", "quadrupole_coupling_size_MHz": 0.872, "highest_NQR_line_MHz": 0.436}, "S2": {"Vzz_1e21_V_per_m2": -0.41, "asymmetry": 0.0, "Vzz_axis": "along c", "isotope": "33S", "quadrupole_coupling_size_MHz": 0.696, "highest_NQR_line_MHz": 0.348}}}, "structure": {"cell": {"a": 3.632, "c": 35.655}, "sites": [["Hf", "6c", 0, 0, 0.0824], ["S", "6c", 0, 0, 0.2106], ["S", "6c", 0, 0, 0.3755]], "relaxed_in": "r²SCAN+rVV10", "starting_structure": "a calculated one from the Alexandria database"}, "ground_state": {"method": "r²SCAN+rVV10", "program": "dft", "energy_above_hull_meV_per_atom": 0, "magnetic_order": "none"}, "notes_on_the_results": {"notes": ["By Löwdin's projections, S1's p orbital along the axis of Vzz holds 1.56 electrons, and the two across it 1.53 each on average; S2's p orbital along the axis of Vzz holds 1.56 electrons, and the two across it 1.53 each on average. These counts move charge from anions to cations, so they compare only between sites with like neighbours, and to about 0.03 electron. In our tests an imbalance of under 0.2 electron followed the gradient poorly."]}, "run_times": {"this_property": ["r²SCAN+rVV10 single point with electric field gradients (6 atoms, 338 k-points): 10 s on 4 vCPUs (AMD EPYC).", "r²SCAN+rVV10 single point (6 atoms, 338 k-points): 12 s on 4 vCPUs (AMD EPYC).", "Together these used 88 vCPU-seconds."]}}